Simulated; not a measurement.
{"material": "amorphous As₂₆In₁₂Te₆₂", "nominal_atomic_percent": {"As": 26.0, "In": 12.0, "Te": 62.0}, "how_its_cells_were_made": "A learned potential (a NEP) cooled 6 melts of about 100 atoms (starting temperature 1200 K) at 0.7 K/ps, under 0.3 GPa, and another, PET-MAD, annealed them. VASP, in r²SCAN+rVV10 without spin, then relaxed each glass's atoms and volume at 0 K. The melts were cooled under a load, which was chosen to bring six trial glasses near their measured densities. So fast a quench leaves more disorder than a real glass has, and the composition may really crystallise or unmix.", "cell": "Number 3 of 6. One cell's values scatter about the glass's.", "atoms_in_the_cell": {"As": 26, "In": 12, "Te": 62}, "structure": {"method": "A learned potential's quench, last relaxed in r²SCAN+rVV10 by our DFT code.", "cubic_cell_side_angstrom": 15.001, "positions_angstrom": {"As": [[13.85, 1.97, 12.12], [3.67, 5.06, 3.71], [1.69, 11.31, 1.98], [2.52, 14.78, 5.59], [1.5, 12.51, 5.63], [2.66, 5.53, 5.96], [10.89, 1.36, 13.79], [1.36, 11.1, 10.83], [3.6, 12.77, 2.59], [9.79, 5.11, 5.53], [4.8, 11.95, 13.3], [10.71, 7.66, 14.25], [0.34, 1.57, 10.21], [3.68, 11.63, 4.83], [11.21, 13.79, 0.52], [14.89, 4.0, 13.14], [0.15, 12.56, 3.44], [11.76, 6.59, 4.93], [5.87, 2.13, 2.6], [2.54, 2.39, 10.97], [11.67, 1.55, 6.87], [1.28, 11.13, 13.31], [1.43, 4.57, 11.31], [11.69, 10.96, 12.78], [14.68, 0.59, 13.99], [2.23, 9.84, 3.92]], "In": [[9.42, 0.59, 3.79], [13.26, 10.04, 6.3], [9.78, 12.62, 7.23], [9.52, 9.39, 4.56], [6.11, 3.04, 13.85], [2.37, 7.46, 0.67], [5.69, 2.46, 8.01], [6.89, 13.88, 0.79], [5.47, 9.29, 10.28], [13.02, 13.12, 9.79], [6.57, 6.26, 6.25], [8.93, 4.27, 1.47]], "Te": [[6.33, 5.01, 0.9], [11.26, 9.36, 2.31], [11.17, 5.13, 14.96], [3.76, 7.1, 9.53], [7.94, 7.13, 3.93], [9.24, 12.17, 1.1], [14.6, 4.07, 9.45], [1.23, 4.82, 2.75], [12.87, 1.86, 0.48], [7.78, 6.82, 8.7], [10.26, 3.54, 12.45], [3.17, 9.3, 13.61], [0.66, 13.72, 10.56], [1.5, 7.96, 11.24], [1.57, 2.43, 14.45], [7.1, 3.89, 10.03], [4.02, 8.22, 2.87], [0.71, 1.53, 6.42], [11.03, 8.36, 6.82], [13.16, 12.21, 14.64], [6.88, 13.63, 12.83], [2.98, 3.11, 8.41], [0.66, 9.03, 7.34], [9.68, 1.33, 10.52], [13.97, 1.08, 4.21], [12.62, 12.74, 6.93], [9.26, 0.47, 6.76], [4.07, 7.68, 6.51], [14.07, 8.41, 13.29], [11.05, 3.96, 7.7], [3.31, 14.21, 8.06], [3.48, 2.44, 3.64], [6.72, 1.32, 11.61], [12.72, 6.37, 11.86], [13.3, 10.4, 10.78], [6.88, 8.1, 12.42], [3.3, 5.18, 14.3], [11.63, 13.85, 3.14], [0.83, 14.99, 2.53], [10.53, 3.35, 3.7], [7.18, 9.53, 8.04], [8.19, 11.74, 5.13], [9.9, 7.39, 11.76], [4.09, 11.79, 10.6], [5.03, 4.94, 11.86], [9.06, 11.42, 9.7], [12.29, 1.03, 9.36], [8.95, 1.43, 0.61], [4.81, 0.98, 0.45], [14.6, 7.16, 0.71], [10.62, 13.12, 11.57], [8.05, 10.48, 13.82], [8.59, 8.4, 0.62], [6.03, 14.68, 7.87], [0.57, 6.78, 4.81], [13.49, 5.18, 6.27], [14.47, 7.35, 9.27], [5.46, 11.42, 1.35], [2.65, 13.33, 13.91], [6.7, 14.76, 3.63], [6.6, 3.58, 5.59], [13.75, 9.63, 3.58]]}}, "density": {"method": "The volume that VASP's r²SCAN+rVV10 gave after the learned potential's quench.", "known_error": "It was about 4% under the measured density in 32 chalcogenide glasses and films.", "g_per_cm3": 5.53}, "thermal_conductivity": {"method": "Calculated by the harmonic theory of Allen and Feldman, in r²SCAN+rVV10 without spin, by our plane-wave PAW DFT code. That relaxed the cell's atoms again at its volume, to 0.003 eV/Å, and found its force constants by perturbation theory, at 300 eV and Γ. They were interpolated to 4×4×4 wavevectors. The long-ranged forces of the Born charges are left out in this cell, where the filled and empty levels at that k-point, which may be a defect's, lie within 0.5 eV, and the levels there are smeared by 0.05 eV. A mode's diffusivity sums its couplings to the others by the heat flux, and we gave that sum's delta function a Gaussian's standard deviation of 0.29 meV, which is four spacings of the lower half of the modes. The modes have Bose–Einstein statistics, and the structure is frozen at every temperature. Anharmonicity, the long free paths of sound waves, any electrons' heat and a film's interfaces are left out.", "known_error": "It usually reads low, and it failed its check on changes. For about 35 chalcogenide glasses and films at room temperature, it gave a median of about 0.75 of the measured value, and 0.6 to 1.15 for eight in ten. Most bulk selenides read about 0.7, as did Ge₂Sb₂Te₅, the best-measured film, while one laboratory's films and two Te-rich glasses mostly read high. It followed the changes among bulk Ge–Ga–Se glasses, but among like tellurides it did worse than assuming none. Other temperatures are unchecked, and many such glasses soften or crystallise below 600 K.", "at_300_k_w_per_m_k": 0.144, "along_x_y_and_z_at_300_k_w_per_m_k": [0.144, 0.157, 0.132], "by_temperature_w_per_m_k": {"100 K": 0.136, "150 K": 0.141, "200 K": 0.143, "250 K": 0.144, "300 K": 0.144, "400 K": 0.145, "500 K": 0.145, "600 K": 0.145}}, "run_times": ["r²SCAN+rVV10 relaxation, perturbation theory and Allen–Feldman sums in our DFT code (100 atoms): 3,429 s on 16 vCPUs (AMD EPYC)."]}